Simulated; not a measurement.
{"formula": "SrLaIn", "space_group": "P6_3/mmc", "property": "relaxed structure and formation energy", "method": {"name": "r²SCAN", "program": "dft", "known_error": "On alloys and other crystals with few anions or none in our tests, it missed measured formation enthalpies by 0.05 eV per atom and volumes by 1.5% on average. Its competing phases and elements may have used one too. Put on one zero, their energies agreed within 0.13 meV per atom in nine of ten, but about one magnetic run in fifty ended in another state."}, "notes": ["A learned potential took the relaxation's first steps, and DFT finished it. No distortion of lower symmetry was looked for, except any that an order of spins or orbitals brings, so the crystal may be unstable against one.", "The hull is built from a list of measured and predicted phases of these elements, in the same method. Most of those were relaxed by a learned potential and then loosely by DFT, which in a few left the potential's cell as it was.", "The formation energy is relative to fcc Sr (ferromagnetic in r²SCAN, unlike the real metal; the moments lower that metal by about 8 meV per Sr atom), double hcp La and tetragonal In."], "caution": "Some of these results are doubtful; see the notes after them.", "structure": {"cell": {"a": 5.702, "c": 7.397}, "sites": [["Sr", "2a", 0, 0, 0], ["La", "2c", "1/3", "2/3", 0.25], ["In", "2d", "1/3", "2/3", 0.75]], "relaxed_in": "r²SCAN", "before_relaxation": {"source": "a calculated one from the Alexandria database", "space_group": "P6_3/mmc", "cell": {"a": 5.722, "c": 7.346}, "sites": [["Sr", "2a", 0, 0, 0], ["La", "2c", "1/3", "2/3", 0.25], ["In", "2d", "1/3", "2/3", 0.75]]}}, "values": {"formation_energy_eV_per_atom": -0.5, "energy_above_hull_meV_per_atom": 0, "cohesive_energy_eV_per_atom": 3.21, "band_gap_eV": 0.0, "states_at_fermi_level_per_eV_per_atom": 0.12, "unenhanced_sommerfeld_coefficient_mJ_per_K2_per_mol_of_atoms": 0.27, "density_g_per_cm3": 5.44, "volume_Å3_per_atom": 34.71, "magnetic_order": "none", "dimensions_of_bonding": 3, "is_polar": false, "nearest_neighbours_Å": {"La–In": 3.29, "Sr–Sr": 3.7}, "neighbours": {"Sr": "2 Sr at 3.70 Å, 6 La at 3.78 Å and 6 In at 3.78 Å", "La": "5 In (3 at 3.29 and 2 at 3.70 Å) and 6 Sr at 3.78 Å", "In": "5 La (3 at 3.29 and 2 at 3.70 Å) and 6 Sr at 3.78 Å"}, "lowest_mixture_of_other_formulas": [{"formula": "La5In3", "space_group": "I4/mcm", "share_of_atoms": 0.524, "formation_energy_eV_per_atom": -0.547, "structure_is_by_analogy": true}, {"formula": "Sr28In11", "space_group": "Imm2", "share_of_atoms": 0.464, "formation_energy_eV_per_atom": -0.388, "structure_is_from": "the Materials Project"}, {"formula": "LaIn", "space_group": "I4/mmm", "share_of_atoms": 0.012, "formation_energy_eV_per_atom": -0.66, "structure_is_from": "our own calculations"}], "energy_above_that_mixture_meV_per_atom": -25}, "notes_on_the_results": {"notes": ["The states at the Fermi level are averaged over about 0.1 eV. Its bands overlap so little that this average may be what gives it most of them, so they and the Sommerfeld coefficient are only rough.", "Another structure of this formula, one from OQMD in space group Pnma, lies 1 meV per atom below the crystal, which counts as a tie, and has nearly the same volume.", "No lower state came from starting with parallel spins.", "It has no gap, as the valence and conduction bands overlap, by at least 0.14 eV.", "Its bands, in r²SCAN, touch or overlap only slightly, and that functional can close a real gap."]}, "run_times": {"relaxation_and_ground_state": ["The learned potential PET-MAD, first guess at the structure, which DFT may not use (6 atoms): 17 s on 4 vCPUs (AMD EPYC).", "r²SCAN single point, 5 runs (6 atoms): from 8 s (180 k-points, light settings) to 15 s (180 k-points, spin-polarised, light settings) on 4 vCPUs (AMD EPYC), summing to 59 s.", "r²SCAN relaxation (6 atoms, 245 k-points, 4 steps): 14 s on 4 vCPUs (AMD EPYC).", "r²SCAN single point with band energies, 3 runs (6 atoms, 294 k-points): from 11 s (bands at 14 k-points) to 22 s (bands at 110 k-points) on 4 vCPUs (AMD EPYC), summing to 46 s.", "r²SCAN single point with band energies (6 atoms, 294 k-points, bands at 298 k-points): 15 s on 16 vCPUs (AMD EPYC).", "Together these used 13 vCPU-minutes."]}}